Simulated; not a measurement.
{"formula": "YCrO4F", "space_group": "C2/m", "property": "phonon spectrum", "method": {"name": "harmonic phonons by finite displacements in r²SCAN", "program": "The DFT code for the forces and phonopy 4.13 for the interpolation, with our own scripts for the force constants and sums", "known_error": "In our tests of r²SCAN on insulators without moments, the highest optical frequency at Γ, without any longitudinal shift, was typically 1.3% from the measured one (91 crystals) and the entropy at 298 K 1.2% (62), with nine in ten within about 6 and 4%, but one soft polar mode was 30% too low."}, "notes": ["The force constants are from frozen waves at 6 distinct wavevectors, on a superlattice that is at least 11 Å across.", "The LO–TO splitting is from Born charges and ε∞ found by perturbation theory with r²SCAN.", "The optical frequencies at Γ are without the shift of the longitudinal modes.", "The sums over the modes are given whether or not the crystal survives to each temperature, and leave out anharmonicity and thermal expansion.", "An instability between the calculated wavevectors could be missed, as could a weak one to a uniform strain.", "The Debye temperature is that of a Debye spectrum with the same mean frequency, and can lie far from the usual one, which rests on the sound waves.", "Wavevectors q are in the reciprocal axes of the conventional cell.", "The remaining notes are on the crystal's structure and ground state.", "In a chromate or an alkali metal's vanadate, the gap in r²SCAN can be too wide, as four were by 15 to 23% in our tests."], "caution": "Some of these results are doubtful; see the notes after them.", "structure": {"cell": {"a": 9.204, "b": 7.156, "c": 6.625, "beta": 106.63}, "sites": [["Y", "4i", 0.2046, 0, 0.1053], ["Cr", "4i", 0.3499, 0, 0.7225], ["O", "4i", 0.2594, 0, 0.476], ["O", "4i", 0.4697, 0, 0.2462], ["O", "8j", 0.1983, 0.3185, 0.153], ["F", "4i", 0.0143, 0, 0.8197]], "relaxed_in": "r²SCAN", "starting_structure": "a calculated one from the Alexandria database"}, "values": {"has_imaginary_modes": false, "highest_frequency_cm-1": 1080, "optical_frequencies_at_gamma_cm-1": [57, 64, 96, 99, 120, 138, 144, 148, 158, 172, 180, 182, 203, 218, 232, 259, 261, 319, 333, 334, 336, 361, 362, 366, 380, 395, 397, 397, 425, 455, 478, 837, 890, 891, 919, 967, 978, 988, 1009], "highest_longitudinal_frequency_at_gamma_cm-1": 1080, "frequencies_at_zone_boundary_cm-1": {"q = (0, 0, 1/2)": [41, 57, 61, 66, 91, 93, 124, 125, 137, 144, 155, 162, 177, 181, 184, 202, 209, 236, 262, 262, 323, 324, 341, 352, 357, 368, 368, 390, 391, 398, 412, 425, 457, 479, 839, 888, 908, 918, 970, 970, 991, 1075], "q = (1, 0, 0)": [42, 50, 77, 78, 87, 102, 102, 119, 119, 151, 164, 176, 177, 180, 180, 200, 208, 246, 257, 263, 319, 324, 338, 340, 349, 368, 369, 385, 392, 394, 410, 426, 448, 488, 837, 896, 922, 931, 971, 982, 1002, 1033], "q = (1/2, 1/2, 0)": [56, 71, 72, 92, 107, 118, 120, 122, 132, 143, 157, 161, 169, 188, 195, 210, 224, 232, 241, 259, 320, 332, 334, 345, 362, 365, 377, 378, 391, 392, 403, 433, 452, 480, 876, 902, 914, 917, 967, 982, 993, 1037], "q = (1, 0, 1/2)": [65, 83, 86, 90, 104, 118, 126, 128, 142, 152, 152, 153, 165, 171, 182, 190, 212, 251, 259, 265, 324, 329, 333, 345, 364, 365, 366, 377, 388, 398, 410, 425, 451, 478, 840, 891, 892, 941, 967, 972, 1020, 1037], "q = (1/2, 1/2, 1/2)": [70, 80, 95, 100, 108, 114, 122, 131, 139, 143, 152, 152, 181, 189, 193, 213, 221, 234, 241, 255, 325, 328, 340, 346, 362, 365, 377, 382, 393, 394, 415, 426, 449, 466, 867, 867, 904, 935, 964, 973, 1025, 1032]}, "dispersion_cm-1": {"(ζ, 0, 0)": {"ζ = 0": [0, 0, 0, 57, 64, 96, 99, 120, 138, 144, 148, 158, 172, 182, 202, 218, 226, 232, 259, 261, 324, 333, 334, 336, 361, 365, 366, 395, 396, 397, 424, 425, 455, 497, 837, 890, 908, 919, 967, 987, 988, 1064], "ζ = 1/2*": [16, 50, 55, 87, 95, 99, 108, 123, 124, 143, 144, 163, 167, 173, 185, 203, 214, 247, 256, 263, 320, 328, 339, 339, 354, 366, 375, 384, 389, 396, 422, 436, 452, 487, 837, 893, 915, 926, 968, 985, 994, 1051], "ζ = 1": [42, 50, 77, 78, 87, 102, 102, 119, 119, 151, 164, 176, 177, 180, 180, 200, 208, 246, 257, 263, 319, 324, 338, 340, 349, 368, 369, 385, 392, 394, 410, 426, 448, 488, 837, 896, 922, 931, 971, 982, 1002, 1033]}, "(0, ζ, 0)": {"ζ = 0": [0, 0, 0, 57, 64, 96, 99, 120, 138, 147, 148, 158, 171, 180, 203, 212, 218, 232, 259, 303, 319, 333, 334, 336, 362, 363, 366, 380, 395, 397, 397, 425, 455, 478, 890, 891, 919, 955, 967, 978, 988, 1009], "ζ = 1/2*": [35, 52, 78, 84, 89, 105, 113, 138, 147, 148, 157, 165, 183, 190, 200, 205, 221, 240, 247, 256, 321, 329, 334, 344, 357, 361, 377, 382, 390, 395, 399, 427, 460, 469, 873, 904, 911, 944, 967, 981, 995, 1017], "ζ = 1": [42, 50, 77, 78, 87, 102, 102, 119, 119, 151, 164, 176, 177, 180, 180, 200, 208, 246, 257, 263, 319, 324, 338, 340, 349, 368, 369, 385, 392, 394, 410, 426, 448, 488, 837, 896, 922, 931, 971, 982, 1002, 1033]}, "(0, 0, ζ)": {"ζ = 0": [0, 0, 0, 57, 64, 96, 99, 120, 138, 144, 148, 158, 179, 182, 201, 214, 218, 232, 259, 261, 333, 334, 336, 339, 361, 366, 367, 393, 395, 397, 409, 425, 455, 493, 837, 890, 905, 919, 967, 980, 988, 1075], "ζ = 1/4*": [27, 43, 57, 62, 76, 92, 107, 121, 140, 141, 147, 171, 173, 184, 188, 211, 213, 235, 260, 261, 326, 329, 339, 345, 359, 368, 372, 389, 394, 395, 411, 425, 456, 487, 838, 889, 906, 919, 967, 976, 989, 1075], "ζ = 1/2": [41, 57, 61, 66, 91, 93, 124, 125, 137, 144, 155, 162, 177, 181, 184, 202, 209, 236, 262, 262, 323, 324, 341, 352, 357, 368, 368, 390, 391, 398, 412, 425, 457, 479, 839, 888, 908, 918, 970, 970, 991, 1075]}}, "density_of_states": {"bin_width_cm-1": 100, "percent_of_modes": [11, 25, 11, 24, 10, 0, 0, 0, 5, 10, 4]}, "mean_frequency_cm-1": 380, "mean_frequency_by_element_cm-1": {"Y": 182, "Cr": 461, "O": 436, "F": 274}, "debye_temperature_of_the_mean_frequency_K": 730, "widest_gap_cm-1": 331, "branch_groups": [{"branches": 20, "range_cm-1": [0, 303], "kinetic_energy_percent": {"O": 47, "Y": 27, "Cr": 13, "F": 13}}, {"branches": 12, "range_cm-1": [318, 436], "kinetic_energy_percent": {"O": 59, "F": 27}}, {"branches": 2, "range_cm-1": [448, 506], "kinetic_energy_percent": {"O": 73, "Cr": 18}}, {"branches": 4, "range_cm-1": [837, 955], "kinetic_energy_percent": {"O": 76, "Cr": 24}}, {"branches": 4, "range_cm-1": [962, 1080], "kinetic_energy_percent": {"O": 76, "Cr": 24}}], "zero_point_energy_meV_per_atom": 70.8, "vibrational_free_energy_meV_per_atom": {"50 K": 70, "100 K": 68, "200 K": 57, "298 K": 39, "600 K": -54, "1000 K": -231}, "vibrational_entropy_J_per_K_mol_atoms": {"50 K": 1.9, "100 K": 6.3, "200 K": 14.8, "298 K": 21.7, "600 K": 36.2, "1000 K": 48.2}, "isochoric_heat_capacity_J_per_K_mol_atoms": {"50 K": 3.9, "100 K": 9.1, "200 K": 15.5, "298 K": 18.6, "600 K": 22.6, "1000 K": 24.0}, "isochoric_specific_heat_at_298_K_J_per_g_K": 0.583, "mean_on_site_force_constant_N_per_m": {"Y": 220, "Cr": 1024, "O": 275, "F": 105}, "rms_displacement_along_one_axis_at_298_K_Å": null, "rms_displacement_along_one_axis_at_0_K_Å": null, "rms_displacement_by_axis_at_298_K_Å": null}, "ground_state": {"method": "r²SCAN", "program": "dft", "energy_above_hull_meV_per_atom": 4, "magnetic_order": "none"}, "notes_on_the_results": {"notes": ["No mode is imaginary at the wavevectors that were calculated. Between them the interpolation dips to 15i cm⁻¹ in a few modes, which is probably its own error. Calculated directly at q = (1/3, 0, 0), where it gave 12i, the lowest mode is 19 cm⁻¹.", "The zone's boundary is listed only where a wave doubles the cell. The softest mode there has 35% of its kinetic energy on Y, 35% on O and 25% on Cr, and moves the atoms mostly along b. O moves furthest.", "The displacements are unsettled and may be far off, and the sums at 50 to 200 K are less sure than the rest, since they rest on the longest waves, which the interpolation makes too soft.", "The dispersion's lines are in the reciprocal axes of the conventional cell, and run from Γ up to the wave that doubles the primitive cell. A point with * is interpolated, which is least sure for the lowest branches, and can make a real mode imaginary. At ζ = 0 the longitudinal modes have their shift for that direction. Here the interpolation may well make the lowest modes too soft."]}, "run_times": {"this_property": ["r²SCAN single point, 28 runs (14 atoms): from 22 s (96 k-points) to 43 s (108 k-points) on 4 vCPUs (AMD EPYC), summing to 13 min.", "r²SCAN single point, 94 runs: from 13 s (28 atoms, 48 k-points) to 64 s (84 atoms, 18 k-points) on 16 vCPUs (AMD EPYC), summing to 34 min.", "r²SCAN DFPT permittivity and Born charges with their ground state (14 atoms, 75 k-points, further k-points of its own for the field's response): 42 s on 4 vCPUs (Intel Xeon 6975P-C).", "phonopy, phonon spectrum and thermal properties from given force constants (14 atoms): 5 s on 4 vCPUs (AMD EPYC).", "phonopy, phonon density of states from given force constants (14 atoms): 3 s on 4 vCPUs (AMD EPYC).", "phonopy, phonon dispersion from given force constants (14 atoms): 2 s on 4 vCPUs (AMD EPYC).", "Together these used 10 vCPU-hours."]}}